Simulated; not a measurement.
{"formula": "VRhPdAu", "space_group": "P4mm", "property": "magnetic ordering temperature, exchange couplings and magnons", "method": {"name": "r²SCAN linear response, with a classical Monte Carlo", "program": "The DFT code and UppASD 6.0.2"}, "notes": ["The spins are turned slightly, with all the electrons free to relax, and the energy is mapped on E = −Σ J e·e over pairs of unit vectors, so a positive J favours parallel spins.", "The Curie–Weiss temperature is much rougher than an ordering temperature, and can have the wrong sign where couplings compete.", "A coupling's neighbours are the number of such pairs that an atom of its first site has, on average.", "The values leave out spin–orbit coupling.", "The remaining notes are on the crystal's structure and ground state.", "r²SCAN can give a metal moments that are too large, or that the real one lacks, and can choose the wrong order."], "caution": "Some of these results are doubtful; see the notes after them.", "values": {"neel_temperature_K": 76, "mean_field_temperature_K": 249, "curie_weiss_temperature_K": 223, "model_keeps_the_order": true, "magnon_bandwidth_meV": 332, "mean_spins_with_what_they_induce_μB": {"V": 1.2}, "chief_couplings": [{"pair": "V–V", "distance_Å": 2.79, "neighbours": 4, "spins": "parallel", "J_meV": 24.2}, {"pair": "V–V", "distance_Å": 3.95, "neighbours": 4, "spins": "parallel", "J_meV": -2.9}, {"pair": "V–V", "distance_Å": 5.59, "neighbours": 4, "spins": "parallel", "J_meV": -6.7}, {"pair": "V–V", "distance_Å": 8.17, "neighbours": 8, "spins": "opposed", "J_meV": 0.6}, {"pair": "V–V", "distance_Å": 9.49, "neighbours": 8, "spins": "opposed", "J_meV": -1.4}, {"pair": "V–V", "distance_Å": 9.9, "neighbours": 16, "spins": "opposed", "J_meV": 0.9}]}, "structure": {"cell": {"a": 2.794, "c": 7.676}, "sites": [["V", "1a", 0, 0, 0], ["Rh", "1b", 0.5, 0.5, 0.2061], ["Pd", "1b", 0.5, 0.5, 0.7611], ["Au", "1a", 0, 0, 0.4851]], "relaxed_in": "r²SCAN", "starting_structure": "a calculated one from the Alexandria database"}, "ground_state": {"method": "r²SCAN", "program": "dft", "energy_above_hull_meV_per_atom": 48, "magnetic_order": "antiferromagnetic", "kind_of_order_is_decided_in_this_method": false}, "notes_on_the_results": {"notes": ["In this calculation it is a metal.", "All of one atom's couplings add up to: V +64.4 meV. In such a sum each counts as positive where it favours this order. The model fades them out between 12 and 24 Å, and each sum is of the faded ones, though the chief couplings are given whole. In the model, parallel spins lie 3.3 meV per spin above this order, with the structure held.", "In the model this order is stable against every small turn, so no spiral, canting or other order lies lower.", "Moments this small change their size as they turn, which the model leaves out, so the temperatures may be wrong by a factor of two or more. Couplings that oppose this order cancel 55% of those that favour it. The Monte Carlo's figure is sensitive to errors in that share.", "The magnons are from linear spin-wave theory without anisotropy, and long waves travel at 5.3 km/s in the fastest direction. The long waves' speed in the slowest direction couldn't be settled. But the long waves depend too much on distant couplings for that to be given as a value. The higher magnons would be broadened by the electrons' spin flips. The model holds these small moments at a fixed size, so its magnons may be far off.", "The response is on a k-mesh of 784 points, with a smearing of 0.1 eV.", "A metal's distant couplings converge slowly. In our test on 142 metals of up to 16 atoms, by the force theorem, a k-mesh 1.5 times as fine, with the couplings faded out by 36 Å, changed the mean-field temperature by a median 1%. It changed those stiffnesses and magnon speeds that we would give as values by a median 3%, and one in ten by over 14%, and it reversed the order's stability against small turns in 9 of the metals.", "The remaining notes are on the crystal's structure and ground state.", "The magnetic order is undecided, since the lowest states are too close to rank with confidence."]}, "run_times": {"this_property": ["r²SCAN single point (8 atoms, 128 k-points, spin-polarised, light settings): 14 s on 4 vCPUs (Intel Xeon).", "r²SCAN single point with exchange couplings (8 atoms, 784 k-points, spin-polarised): 4.2 min on 8 vCPUs (AMD EPYC).", "UppASD, classical Heisenberg Monte Carlo temperature scan with the model's ground state and spin waves (2 spins and 974 couplings per cell, supercells of some thousands of spins): 6.3 min on 2 vCPUs (AMD EPYC).", "Together these used 47 vCPU-minutes."]}}